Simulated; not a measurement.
{"series": "recombinative desorption, as the site's atoms change (reaction: I* + H* → HI(g); crystal: Ge; face: (111); cover of the other sites: H; site: two neighbouring top atoms)", "what_changes": "the site's atoms", "about": "These values are gathered from the members' own records, and the series may have further members that aren't given here. A pair of members is compared in the methods that have both. The methods disagree on it if two put it in opposite orders, each by more than any stated margin, and it's otherwise too close to tell if one is within that margin. Signs are counted likewise. A percentage is null where the mean size is within the margin. Agreement between methods doesn't show that they're right.", "quantities": [{"quantity": "the largest rise on the whole way from the reactants to the products, any desorption included, in eV", "methods_and_checks": ["Plane-wave PAW DFT on slabs in the DFT code, with no zero-point terms. A learned potential proposed the structures, r²SCAN+rVV10 converged them, and any other method is a single point on those. This sort of step missed our check against measurements. Against 6 measured barriers to the desorption of H₂ from Si, Ge and diamond, and of HCl and HBr from Ge, with zero-point terms added and the lowest of our mechanisms for each, r²SCAN+rVV10 was off by 0.33 eV on average (15% of their mean size), and too high in 4. On the same structures the error was 0.34 eV (15%) in HSE06-D3(BJ), 0.43 eV (19%) in rev-vdW-DF2, 0.49 eV (21%) in RPBE. Of 8 differences over 0.3 eV between those cases, r²SCAN+rVV10 had the right sign in 8, and was off by 0.63 eV (39%) on average. Most of the references rest on desorption peaks with an assumed prefactor, and are uncertain by about 15%. The largest misses, on diamond, are each for one mechanism. RPBE has no dispersion term, so can put a state that dispersion binds, as it does a large adsorbed molecule, far too high. The methods' agreement is therefore also counted without it."], "members": [{"member": "at two neighbouring top atoms (Ge–I and Ge–H)", "note": "No saddle was found.", "r²SCAN+rVV10": 2.73, "HSE06-D3(BJ)": 2.86, "rev-vdW-DF2": 2.26, "RPBE": 1.87}, {"member": "at two neighbouring top atoms (Ge–I and Sn–H)", "note": "No saddle was found.", "r²SCAN+rVV10": 2.3, "HSE06-D3(BJ)": 2.45, "rev-vdW-DF2": 1.84, "RPBE": 1.43}], "agreement": {"margin": 0.03, "all methods but RPBE": {"on_each_member's_sign": {"agree": 2, "disagree": 0}, "on_each_pair's_order": {"agree": 1, "disagree": 0}}, "all methods": {"on_each_member's_sign": {"agree": 2, "disagree": 0}, "on_each_pair's_order": {"agree": 1, "disagree": 0}}, "HSE06-D3(BJ) against r²SCAN+rVV10": {"on_each_member's_sign": {"agree": 2, "disagree": 0}, "on_each_pair's_order": {"agree": 1, "disagree": 0}, "mean_difference": 0.14, "mean_absolute_difference_as_percent_of_the_mean_size": 5.6, "mean_absolute_difference_in_changes_between_members_as_percent_of_their_mean_size": 4.7}, "rev-vdW-DF2 against r²SCAN+rVV10": {"on_each_member's_sign": {"agree": 2, "disagree": 0}, "on_each_pair's_order": {"agree": 1, "disagree": 0}, "mean_difference": -0.465, "mean_absolute_difference_as_percent_of_the_mean_size": 18.5, "mean_absolute_difference_in_changes_between_members_as_percent_of_their_mean_size": 2.3}, "RPBE against r²SCAN+rVV10": {"on_each_member's_sign": {"agree": 2, "disagree": 0}, "on_each_pair's_order": {"agree": 1, "disagree": 0}, "mean_difference": -0.865, "mean_absolute_difference_as_percent_of_the_mean_size": 34.4, "mean_absolute_difference_in_changes_between_members_as_percent_of_their_mean_size": 2.3}}}, {"quantity": "the reaction energy, in eV", "methods_and_checks": ["Plane-wave PAW DFT on slabs in the DFT code, with no zero-point terms. A learned potential proposed the structures, r²SCAN+rVV10 converged them, and any other method is a single point on those. This sort of step missed our check against measurements. Against 6 measured barriers to the desorption of H₂ from Si, Ge and diamond, and of HCl and HBr from Ge, with zero-point terms added and the lowest of our mechanisms for each, r²SCAN+rVV10 was off by 0.33 eV on average (15% of their mean size), and too high in 4. On the same structures the error was 0.34 eV (15%) in HSE06-D3(BJ), 0.43 eV (19%) in rev-vdW-DF2, 0.49 eV (21%) in RPBE. Of 8 differences over 0.3 eV between those cases, r²SCAN+rVV10 had the right sign in 8, and was off by 0.63 eV (39%) on average. Most of the references rest on desorption peaks with an assumed prefactor, and are uncertain by about 15%. The largest misses, on diamond, are each for one mechanism. RPBE has no dispersion term, so can put a state that dispersion binds, as it does a large adsorbed molecule, far too high. The methods' agreement is therefore also counted without it."], "members": [{"member": "at two neighbouring top atoms (Ge–I and Ge–H)", "r²SCAN+rVV10": 2.73, "HSE06-D3(BJ)": 2.86, "rev-vdW-DF2": 2.26, "RPBE": 1.87}, {"member": "at two neighbouring top atoms (Ge–I and Sn–H)", "r²SCAN+rVV10": 2.3, "HSE06-D3(BJ)": 2.45, "rev-vdW-DF2": 1.84, "RPBE": 1.43}], "agreement": {"margin": 0.03, "all methods but RPBE": {"on_each_member's_sign": {"agree": 2, "disagree": 0}, "on_each_pair's_order": {"agree": 1, "disagree": 0}}, "all methods": {"on_each_member's_sign": {"agree": 2, "disagree": 0}, "on_each_pair's_order": {"agree": 1, "disagree": 0}}, "HSE06-D3(BJ) against r²SCAN+rVV10": {"on_each_member's_sign": {"agree": 2, "disagree": 0}, "on_each_pair's_order": {"agree": 1, "disagree": 0}, "mean_difference": 0.14, "mean_absolute_difference_as_percent_of_the_mean_size": 5.6, "mean_absolute_difference_in_changes_between_members_as_percent_of_their_mean_size": 4.7}, "rev-vdW-DF2 against r²SCAN+rVV10": {"on_each_member's_sign": {"agree": 2, "disagree": 0}, "on_each_pair's_order": {"agree": 1, "disagree": 0}, "mean_difference": -0.465, "mean_absolute_difference_as_percent_of_the_mean_size": 18.5, "mean_absolute_difference_in_changes_between_members_as_percent_of_their_mean_size": 2.3}, "RPBE against r²SCAN+rVV10": {"on_each_member's_sign": {"agree": 2, "disagree": 0}, "on_each_pair's_order": {"agree": 1, "disagree": 0}, "mean_difference": -0.865, "mean_absolute_difference_as_percent_of_the_mean_size": 34.4, "mean_absolute_difference_in_changes_between_members_as_percent_of_their_mean_size": 2.3}}}]}